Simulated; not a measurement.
{"formula": "Na2BaTi2Si4O14", "space_group": "Ima2", "property": "elastic stiffness", "method": {"name": "r²SCAN, from the stresses under small strains with the atoms relaxed, at 0 K", "program": "dft", "known_error": "In our tests of r²SCAN on semiconductors and insulators without moments, the bulk modulus was typically 6% from the measured one (167 crystals), and the shear modulus 4%, mostly too high (57)."}, "notes": ["The remaining notes are on the crystal's structure and ground state.", "In a wide-gap oxide of Ti, V, Nb, Ta, Mo or W, the gap in r²SCAN is typically 0 to 15% below the measured edge of absorption, by our tests."], "caution": "Some of these results are doubtful; see the notes after them.", "values": {"bulk_modulus_GPa": null, "shear_modulus_GPa": null, "young_modulus_GPa": null, "poisson_ratio": null, "elastically_stable": null, "elastic_constants_GPa": null, "density_g_per_cm3": 3.48}, "measured": ["Measured: density 3.432 g/cm³ (batisite)."], "structure": {"cell": {"a": 10.413, "b": 13.918, "c": 8.1}, "sites": [["Na", "4a", 0, 0, 0], ["Na", "4b", 0.25, 0.1509, 0.0064], ["Ba", "4b", 0.25, 0.7489, 0.5015], ["Ti", "4b", 0.25, 0.5316, 0.7725], ["Ti", "4b", 0.25, 0.5333, 0.2747], ["Si", "8c", 0.0297, 0.1445, 0.2962], ["Si", "8c", 0.0298, 0.1452, 0.6925], ["O", "4b", 0.25, 0.5343, 0.9838], ["O", "4b", 0.25, 0.5474, 0.4856], ["O", "8c", 0.0367, 0.1409, 0.4943], ["O", "8c", 0.0892, 0.2492, 0.2422], ["O", "8c", 0.1173, 0.0659, 0.7809], ["O", "8c", 0.1192, 0.0647, 0.2121], ["O", "8c", 0.1188, 0.6387, 0.7383], ["O", "8c", 0.1191, 0.6405, 0.2478]], "relaxed_in": "r²SCAN", "starting_structure": "a calculated one from the Materials Project"}, "ground_state": {"method": "r²SCAN", "program": "dft", "energy_above_hull_meV_per_atom": 15, "magnetic_order": "none"}, "notes_on_the_results": {"notes": ["A strain of about 1% moves atoms by up to 0.51 Å, and that cell ends about 3 meV per atom below the relaxed crystal. So the crystal is unstable, or only a small barrier keeps it from a lower structure, and there are no reliable elastic constants. Atoms of the site O3, counting that element's sites in the structure's order, move furthest, one of them roughly along b, under the strain ε₃ = −1%, ε₆ = +1.5% (x along a and y in the plane of a and b).", "A linear fit to the stresses all the same gives, in GPa, C₁₁ = 168, C₁₂ = 50.6, C₁₃ = 38.0, C₂₂ = 207, C₂₃ = 40.4, C₃₃ = 115, C₄₄ = 55.8, C₅₅ = 46.2, C₆₆ = 34.0 (atoms relaxed under strains of about 1%, x along a and y in the plane of a and b). Hill's mean of those gives a bulk modulus of 80.4 GPa and a shear modulus of 49.6 GPa. These numbers may be far off, and don't count as results.", "That fit includes the lower structure's stress, so its numbers aren't this crystal's."]}, "run_times": {"this_property": ["r²SCAN relaxation in a fixed cell for the elastic constants, 6 runs (46 atoms, 45 k-points): from 1.7 min (10 steps) to 2.7 min (9 steps) on 16 vCPUs, summing to 13 min."]}}